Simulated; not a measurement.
{"step": "SiCl4* → SiCl3* + Cl*", "covered_by": "iPr-dad*, 1 in the cell, or 0.6 a nm²", "abbreviations": {"iPr-dad": "1,4-diisopropyl-1,4-diazabutadiene, C8H16N2"}, "face": "NiSi(111)", "about": "Part of a network of reactions for the thermal atomic layer deposition of NiSi on itself. The slab was cut from the crystal at rev-vdW-DF2's lattice (a = 5.156, b = 3.364, c = 5.600 Å), and is 8.2 Å thick, with its lowest 57% of atoms held and Ni and Si outermost. In rev-vdW-DF2 it had the lowest surface energy, by only 1 to 3%, of 39 endings of 9 low-index faces that aren't polar, each in its smallest cell, at chemical potentials midway between those of the film's equilibria with its two neighbouring solids. In rev-vdW-DF2's tests of this slab with Cl, CO and an adatom, a finer k-mesh than the energies' moved an energy of adsorption by up to 0.01 eV (0.8%), a wider cell (where the site was the same) by 0.009 eV (0.7%), and more held layers by 0.03 eV (2.3%), where the percentages are of those energies' mean size.", "method": "Plane-wave PAW DFT in our DFT code. rev-vdW-DF2 made the structures and vibrations, from starts that learned potentials proposed, and r²SCAN+rVV10, optB88-vdW and RPBE are single points on those structures. optB88-vdW is close kin to rev-vdW-DF2, so their agreement shows little. RPBE has no dispersion, so it binds large fragments too weakly, to the slab and to each other. A star marks what is adsorbed. Energies are electronic, with no zero-point energy unless they say so. PET-MAD ran with D3 dispersion. The slab is Ni56Si64, with its lowest 68 atoms held, in a cell of 1.54 nm² by 27.5 Å, with a dipole correction. Its k-mesh is 2×2 shifted for structures and 3×3 shifted for energies, which are extrapolated from a Gaussian smearing of 0.2 eV. Each energy had a search for lower electronic states. rev-vdW-DF2's also tested for a magnet, and the other methods have spin only where it found one. In a bond or a structure the slab's atoms are marked (s) and the layer's (l), and z is from the slab's highest atom under the layer alone. Atoms count as bonded within 1.22 times the sum of their covalent radii plus 0.1 Å, and hollows of different stacking aren't told apart. Wavenumbers are with the slab held still, so by the reduced mass the stretch of a bond to one of its atoms is too low, by up to about half where that atom is much the lighter. The layer is held still too, so the stretch of a heavy atom's bond to one of its light atoms can be several times too low. The layer's copies are spectators, and whatever the equation names is added to them. Every structure has that same count, which stay whole on the slab but are arranged anew, and its energy is taken against the layer alone, as its own search arranged it, which needn't be the lowest way. What is added can squeeze the spectators into the rest of a small cell, which can cost more than on a wide face at this coverage. Only a metal atom that is added, bare or in a complex, may bond to spectators, and not if one of its ligands is their like. Any other bond to one counts as another species, and so as another step. Whether such a layer would form, or last at a process's temperature, isn't tested here. Each reactant and product is at its lowest found, in a cell of its own with the whole layer. But SiCl4* was sought by landing the free molecule, so a lower form may lie behind a barrier. A path may pass through such a form, and the values still count from the given one.", "the_layer_alone_in_rev-vdW-DF2": {"copies_by_their_bonds": {"C to 1 Si; N to 1 Si (×2)": 1}}, "search": "The learned potential PET-MAD began 18 scans and 40 guesses with the bonds half made, tried tops in 80 further arrangements of the spectators, and refined the lowest. DFT tried 2 of its lowest paths, and a lower one may exist. Moves between sites, of the spectators too, are taken to be faster than the step.", "known_errors": ["Against 15 barriers of small molecules on Ru, Rh, Ir and NiAl, derived from measurements (three are those of functionals that match molecular beams, one of them RPBE), the mean absolute error was 0.41 eV (46% of the mean size) in rev-vdW-DF2, 0.50 (55%) in r²SCAN+rVV10, 0.35 (39%) in optB88-vdW and 0.16 (18%) in RPBE. On average rev-vdW-DF2 put the 7 from the gas 0.56 eV (77%) too low, the 5 splittings on the surface 0.29 eV (31%) too low and the 3 recombinations 0.28 eV (22%) too high. In rev-vdW-DF2, 29 differences between them of over 0.2 eV (0.87 on average) were 58% off, and 86% had the right sign. So rev-vdW-DF2 missed our pass mark (0.2 eV and 25%, with differences under 50% off and 85% right in sign). RPBE met it. Trends between faces are barely tested. No measured case had a halogen, a precursor or a large ligand, or was on Mo or a silicide.", "That check is of clean faces. Among spectators only two values were checked, water's binding among O on Ru and CO's barrier to burning among O on Rh (with 0.44 of a layer, against the measured 0.5), and the mean absolute error was 0.18 eV (20% of the mean size) in rev-vdW-DF2, 0.33 (37%) in r²SCAN+rVV10, 0.18 (21%) in optB88-vdW and 0.27 (30%) in RPBE. These are too few for a pass.", "A lower arrangement may exist. A fragment that is no step's reactant has seldom had such a start.", "Of 161 random states and tops on covered faces, a search twice as long from another seed found one lower by over 0.1 eV for 29 (18%), by 1.12 eV at most, and only a higher one for 25. It found one for 1 of the 2 that had none.", "In 14 random cases with no spin in the narrower cells, VASP's r²SCAN+rVV10 gave the saddles' heights over their two ends within 0.008 eV of this program's on average (1.0% of their mean size), and 0.04 eV at worst."], "outcome": "The top is a saddle that was converged on DFT's forces, with a negative curvature along its mode. DFT relaxations from its two sides gave the structures before and after it. Those could stop at 0.05 eV/Å, so either may be a shelf and no true minimum. The saddle's mode hardly changes the reacting Si–Cl distance, so it's mainly another motion, such as a turn, a slide or an approach to the slab.", "top_above_the_reactants_eV": {"covered": {"rev-vdW-DF2": 0.38, "r²SCAN+rVV10": 0.45, "optB88-vdW": 0.39, "RPBE": 0.72, "range": "0.34 eV, 70% of their mean size (0.07 eV without RPBE)"}, "clean": {"rev-vdW-DF2": 0.52, "r²SCAN+rVV10": 0.6, "optB88-vdW": 0.55, "RPBE": 0.81}}, "top_above_the_free_molecule_eV": {"covered": {"rev-vdW-DF2": -0.12, "r²SCAN+rVV10": -0.06, "optB88-vdW": -0.27, "RPBE": 0.95, "range": "1.22 eV, 349% of their mean size (0.21 eV without RPBE)", "signs": "differ, but only by RPBE's"}, "clean": {"rev-vdW-DF2": 0.11, "r²SCAN+rVV10": 0.17, "optB88-vdW": 0.03, "RPBE": 1.05}}, "rise_of_the_top_from_the_clean_face_eV": {"rev-vdW-DF2": -0.24, "r²SCAN+rVV10": -0.23, "optB88-vdW": -0.3, "RPBE": -0.09, "range": "0.21 eV, 98% of their mean size (0.07 eV without RPBE)", "signs": "agree"}, "rates": {"about": "By transition-state theory, at kT/h over the highest in free energy of the top and the two sides, with no tunnelling, diffusion or count of equivalent paths. Where two fragments meet, a constant is per site, and is to be multiplied by both coverages. The adsorbate's atoms vibrate harmonically on a rigid slab, with imaginary modes and those under 50 cm⁻¹ raised to that, which understates the entropy of what is loosely bound. They leave out the layer's own vibrations and the entropy of its arrangements. The products apart have no energy here, so no rise to them is counted.", "°C": [200, 300, 400], "forward": {"rev-vdW-DF2_zero_point_change_to_the_top_eV": -0.03, "rev-vdW-DF2_prefactor_over_the_top_at_300_°C_per_s": "2.0e+12", "log10_rate_constant_per_s": {"rev-vdW-DF2": [8.5, 9.2, 9.6], "r²SCAN+rVV10": [7.7, 8.5, 9.1], "optB88-vdW": [8.4, 9.1, 9.6], "RPBE": [4.8, 6.2, 7.1], "range": [3.7, 3.0, 2.5], "range_without_RPBE": [0.8, 0.7, 0.5]}}, "from_the_gas": {"about": "Of an ideal gas that is trapped at every collision, and then either leaves or takes this step, on 15 sites a nm². It assumes a free way to where the path begins, which may be a ready hole in the layer, so the real chance may be orders of magnitude lower.", "collisions_per_site_and_s_at_10_Pa": [6200.0, 5600.0, 5200.0], "log10_chance_per_collision_if_the_way_in_is_free": {"rev-vdW-DF2": [-2.5, -2.5, -2.5], "r²SCAN+rVV10": [-3.1, -3.0, -2.9], "optB88-vdW": [-0.9, -1.2, -1.4], "RPBE": [-13.9, -11.9, -10.5], "range": [13.0, 10.7, 9.1], "range_without_RPBE": [2.2, 1.8, 1.5]}}}, "in_rev-vdW-DF2": {"apart": {"SiCl4*": "it lies clear of the slab", "Cl*": "Cl to 1 Si"}, "along_the_path": {"before": {"eV_against_the_top_on_the_structures_mesh": -0.37, "parting_Si2–Cl4_Å": 2.04, "bonded": "it lies clear of the slab"}, "top": {"eV_against_the_top_on_the_structures_mesh": 0.0, "parting_Si2–Cl4_Å": 2.09, "bonded": "no bond to the slab"}, "after": {"eV_against_the_top_on_the_structures_mesh": -1.27, "parting_Si2–Cl4_Å": 3.44, "bonded": "Si to 1 Si; Cl to 1 Ni and 1 Si"}}, "at_the_top": {"bonds_to_the_slab_Å": "none, and the nearest contact is 2.96 Å", "own_bonds_Å": {"Cl1–Si2": 2.1, "Si2–Cl3": 2.09, "Si2–Cl4": 2.09, "Si2–Cl5": 2.08}, "bader_charge_e": -0.32, "bader_charges_e": {"Cl1": -0.73, "Si2": 2.6, "Cl3": -0.73, "Cl4": -0.74, "Cl5": -0.73}, "work_function_eV": {"the_layer_alone": 3.88, "with_it": 4.54}, "wavenumbers_cm-1": "98i 26 29 37 55 69 122 132 142 213 215 328 443 515 533", "to_the_nearest_spectators_Å": ["Cl3–H(l) 2.85"], "structure_Å": "Cl1 0.00 0.00 5.15; Si2 0.08 -0.26 3.07; Cl3 -0.89 1.52 2.55; Cl4 -1.05 -2.03 2.96; Cl5 2.14 -0.45 2.89; H(l) 0.10 4.15 2.99"}}, "notes": ["Some of the clean face's values are from a cell of another width.", "In RPBE the reactant lies above the free molecule at this structure, so barriers and rates from that state mean little there."], "run_times": ["a search for a fragment's layers with the learned potential PET-MAD (276 atoms): 7,691 s on 16 vCPUs (AMD EPYC).", "anneals by molecular dynamics, and relaxations with a learned potential, and not DFT (146 atoms): 81 s on one shared H100.", "relaxations with a learned potential, and not DFT (146 atoms): 2 s on one shared H100.", "rev-vdW-DF2 relaxation of a slab in our DFT code, 4 runs (146 atoms): 213 to 655 s each on 16 vCPUs (AMD EPYC).", "rev-vdW-DF2 single point on a slab in our DFT code, with a search for lower electronic states, 3 runs (146 to 151 atoms): 67 to 722 s each on 16 vCPUs (AMD EPYC).", "a search for a fragment's poses with the learned potential PET-MAD (125 atoms): 670 s on 16 vCPUs (AMD EPYC).", "a search for a step's saddles with the learned potential PET-MAD, 2 runs (125 to 151 atoms): 1,532 to 3,695 s each on 16 vCPUs (Intel Xeon).", "a search for a fragment's poses among spectators with the learned potential PET-MAD (151 atoms): 471 s on 16 vCPUs (Intel Xeon).", "rev-vdW-DF2 search for a saddle and its ends in our DFT code, with the learned potential PET-MAD choosing the steps (151 atoms): 2,543 s on 16 vCPUs (Intel Xeon).", "r²SCAN+rVV10 single point on a slab in our DFT code, with a search for lower electronic states, 2 runs (146 to 151 atoms): 426 to 491 s each on 16 vCPUs (AMD EPYC, Intel Xeon).", "optB88-vdW single point on a slab in our DFT code, with a search for lower electronic states, 2 runs (146 to 151 atoms): 128 to 155 s each on 16 vCPUs (AMD EPYC, Intel Xeon).", "RPBE single point on a slab in our DFT code, with a search for lower electronic states, 2 runs (146 to 151 atoms): 83 to 86 s each on 16 vCPUs (AMD EPYC, Intel Xeon).", "rev-vdW-DF2 force constants of an adsorbate by finite differences in our DFT code (151 atoms): 927 s on 16 vCPUs (AMD EPYC)."]}